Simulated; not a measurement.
{"formula": "ErFeC2", "space_group": "Amm2", "property": "altermagnetism and spin splitting", "method": {"name": "r²SCAN", "program": "our DFT code", "known_error": "Its classing of a given order agreed with a second analysis for all 137 antiferromagnets in our tests, so it is as sure as the calculated order and structure."}, "notes": ["The class leaves out the moments of the 4f electrons that are held in the core, and so holds only while those have no order of their own.", "The remaining notes are on the crystal's structure and ground state.", "Er is calculated as trivalent, with its 4f electrons held in the core, so their moment and levels are left out. Its PAW file is pslibrary's, regenerated with an added f projector that was set by agreement with VASP.", "r²SCAN puts the magnetic metals Cr, Fe and Co too low in energy beside many of their compounds, so one that has been made can seem unstable, most of all where that element is among its competing phases.", "r²SCAN can give a metal moments that are too large, or that the real one lacks, and can choose the wrong order."], "caution": "The crystal's structure or ground state is in some doubt; see the notes after the results.", "structure": {"cell": {"a": 3.594, "b": 4.503, "c": 5.906}, "sites": [["Er", "2a", 0, 0, 0], ["Fe", "2b", 0.5, 0, 0.4082], ["C", "4e", 0.5, 0.1576, 0.7143]], "relaxed_in": "r²SCAN", "starting_structure": "a calculated one from the Materials Project"}, "values": {"is_altermagnet_without_4f_moments": false, "largest_spin_moment_within_a_sphere_without_4f_moments_μB": 1.63}, "ground_state": {"method": "r²SCAN", "program": "our DFT code", "energy_above_hull_meV_per_atom": 29, "magnetic_order_without_4f_moments": "antiferromagnetic"}, "notes_on_the_results": {"notes": ["In the calculated order, spins are opposed in all of the Fe–Fe pairs at 3.59 Å and in all at 3.71 Å. The real crystal's pattern can be another.", "It isn't an altermagnet, since a translation takes one spin's atoms to the other's, which makes the two spins' bands the same at every k-point. None of the orders that were searched is one.", "The remaining notes are on the crystal's structure and ground state.", "Against the structure on which the magnetic orders were first compared, the lowest one's relaxation strains the crystal by up to 1.6%."]}}